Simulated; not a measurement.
{"formula": "BaNi3V2O8(OH)2", "space_group": "R-3m", "property": "band gap and magnetic moments under pressure", "method": {"name": "r²SCAN+U (U = 2.4 eV on Ni and 1 eV on V), from cells of slightly less and more volume with the shape and atoms relaxed, at 0 K", "program": "dft", "known_error": "In our tests of r²SCAN on nine mostly stiff crystals without moments, the gap's dE/d ln V was on average 1.0 eV from the measured one and its dE/dP 7 meV per GPa, though a soft crystal's error per GPa can be many times that, and those tests say nothing of a magnet's slopes."}, "notes": ["The remaining notes are on the crystal's structure and ground state.", "In our tests on oxides of divalent Mn or Ni, the gap in r²SCAN with a U was mostly too narrow, by up to 1.8 eV.", "r²SCAN+U can choose the wrong magnetic order, or give one to a crystal that really has none."], "values": {"gap_slope_with_pressure_meV_per_GPa": -36.1, "gap_slope_with_log_volume_eV": 3.68, "least_direct_gap_slope_with_log_volume_eV": 3.64, "log_moment_slope_with_log_volume": 0.07, "hydrostatic_bulk_modulus_GPa": 102}, "structure": {"cell": {"a": 5.868, "c": 20.981}, "sites": [["Ba", "3a", 0, 0, 0], ["Ni", "9d", 0.5, 0, 0.5], ["V", "6c", 0, 0, 0.4153], ["O", "6c", 0, 0, 0.2123], ["O", "6c", 0, 0, 0.336], ["O", "18h", 0.1632, 0.8368, 0.5593], ["H", "6c", 0, 0, 0.2592]], "relaxed_in": "r²SCAN+U (U = 2.4 eV on Ni and 1 eV on V)", "starting_structure": "a calculated one from the Materials Project"}, "ground_state": {"method": "r²SCAN+U", "program": "dft", "energy_above_hull_meV_per_atom": 0, "band_gap_eV": 2.73, "magnetic_order": "antiferromagnetic"}, "notes_on_the_results": {"notes": ["With 2% less and more volume (steps of 0.02 in ln V), and the shape and atoms relaxed, in the same magnetic order, the pressure changes by +2.15 and −1.93 GPa, which is a bulk modulus of 102 GPa. Each 1% of volume changes a by 0.36% and c by 0.29%.", "The r²SCAN+U gap changes by −72 meV when squeezed and by +75 meV when stretched, so dE/d ln V is 3.68 eV and dE/dP is −36.1 meV per GPa.", "The least direct gap changes by −71 meV when squeezed and by +74 meV when stretched, so its dE/d ln V is 3.64 eV and its dE/dP is −35.7 meV per GPa.", "The integral of the spin density's size, which is 0.32 μB per atom, changes by −0.16% when squeezed and by +0.13% when stretched, so d ln m/d ln V is 0.07.", "The remaining notes are on the crystal's structure and ground state.", "The crystal's relaxation began in space group C2/m with 18 atoms in the primitive cell, and ended within 0.03 Å of the higher symmetry of space group R-3m."]}, "run_times": {"this_property": ["r²SCAN+U relaxation in a fixed cell, 7 runs (36 atoms, 96 k-points, spin-polarised): from 85 s (1 step) to 5.5 min (8 steps) on 16 vCPUs (AMD EPYC), summing to 29 min.", "r²SCAN+U single point with band energies, 3 runs (36 atoms, 96 k-points, spin-polarised): from 72 s (bands at 38 k-points) to 1.9 min (bands at 56 k-points) on 16 vCPUs (AMD EPYC), summing to 4.9 min.", "Together these used 9.0 vCPU-hours."]}}